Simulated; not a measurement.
{"formula": "NiRh2Cu6", "space_group": "P-1", "property": "plasma frequency and Fermi velocity", "method": {"name": "r²SCAN", "program": "The DFT code and BoltzTraP2 26.3.1", "known_error": "In our tests on 28 metals, its plasma frequencies missed the measured ones by 13% in the median and were mostly too high, most of all in the magnets Fe and FeSn, at 1.7 and 2.6 times the measured."}, "notes": ["BoltzTraP2 interpolated the bands from 11153 irreducible k-points. The sums over the Fermi surface are at 300 K, without spin–orbit coupling. The plasma frequency is Drude's, unscreened. All electrons are taken to have one mean free path λ, which isn't calculated. Correlations that make electrons heavier are left out.", "These are the figures of the magnetic order that is given, and can change much with that order."], "caution": "The crystal's structure or ground state is in some doubt; see the notes after the results.", "values": {"plasma_frequency_eV": 3.57, "rms_fermi_velocity_1e5_m_per_s": 3.23, "resistivity_times_mean_free_path_1e-16_ohm_m2": 14.2, "lowest_plasma_frequency_eV": 2.64, "highest_plasma_frequency_eV": 4.28, "resistivity_times_mean_free_path_along_best_axis_1e-16_ohm_m2": 10.4, "resistivity_times_mean_free_path_along_worst_axis_1e-16_ohm_m2": 22.6}, "structure": {"cell": {"a": 4.436, "b": 4.469, "c": 5.713, "alpha": 82.94, "beta": 75.37, "gamma": 80}, "sites": [["Ni", "1a", 0, 0, 0], ["Rh", "2i", 0.1043, 0.2235, 0.5583], ["Cu", "2i", 0.222, 0.4446, 0.1024], ["Cu", "2i", 0.3409, 0.6658, 0.6726], ["Cu", "2i", 0.4498, 0.8902, 0.2145]], "relaxed_in": "r²SCAN", "starting_structure": "a calculated one from the Alexandria database"}, "ground_state": {"method": "r²SCAN", "program": "dft", "energy_above_hull_meV_per_atom": 36, "magnetic_order": "antiferromagnetic"}, "notes_on_the_results": {"notes": ["The plasma frequency is 4.28 eV at 17° from the normal to the bc plane, 3.60 at 13° from [111] and 2.64 at 24° from the normal to the ac plane, with a root mean square of 3.57. On their own k-mesh, these sums have 0.56 states per eV and atom at the Fermi level.", "The resistivity times λ is 10.4 × 10⁻¹⁶ Ω m² at 14° from the normal to the bc plane, 14.1 at 16° from [111] and 22.6 at 23° from the normal to the ac plane, with a harmonic mean of 14.2.", "The remaining notes are on the crystal's structure and ground state.", "DFT often gives a metal weak moments that the real one lacks, so this one's may not be real."]}, "run_times": {"this_property": ["r²SCAN single point with band energies, 81 runs (18 atoms, 440 k-points, spin-polarised): from 55 s (bands at 227 k-points) to 2.6 min (bands at 236 k-points) on 16 vCPUs, summing to 2.2 h.", "BoltzTraP2, band interpolation and Boltzmann transport, 3 runs (18 atoms, 22 bands): from 5 s (194 irreducible k-points) to 14 s (1,362 irreducible k-points) on 4 vCPUs (Intel Xeon), summing to 27 s.", "BoltzTraP2, band interpolation and Boltzmann transport, 2 runs (18 atoms, 22 bands): 50 s (4,003 irreducible k-points) and 6.6 min (11,153 irreducible k-points) on 32 vCPUs (AMD EPYC).", "Together these used 39 vCPU-hours."]}}